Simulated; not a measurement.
{"material": "amorphous Er₀.₇Zn₀.₃O₁.₃₅ on Si", "family": "amorphous insulators on silicon, germanium and other cubic channels", "design": {"channel": "Si", "host": "Er", "guest": "Zn", "share": 0.3, "nitrogen": 0}, "what": "one cell of amorphous Er₀.₇Zn₀.₃O₁.₃₅", "formula": "Er32Zn14O62", "method": "Quenched from the melt with the learned potential PET-MAD, which also gave the vibrations, and relaxed with its cell in r²SCAN (our DFT code). The gap with vibrations is from one snapshot, so its difference from the gap at rest is noisy. A gap is at Γ. It passes over one filled level for every 20 anions, and up to as many empty ones that are spread over fewer than ten atoms. The optical permittivity is from r²SCAN in VASP.", "check_against_measurements": {"summary": "This method failed its check, against internal photoemission from one group on 12 channels and photoemission from seven groups on silicon. Between channels, a change in the insulator's conduction edge over the channel's valence edge was 0.68 eV off (root mean square), where 0.5 was allowed and predicting no change gives 0.70. A change of insulator was 0.69 eV off for electrons, against 0.64, and 0.87 for holes, against 0.92. Without silica, both were about twice as far off as predicting no change. Against internal photoemission, the conduction edges of insulators other than silica lay 0.5 eV too low on silicon, on average, and 0.5 eV too high on germanium. Barriers for holes were 0.7 eV too high on average, and Al₂O₃'s and HfO₂'s on silicon 0.9 to 2.3 eV too high. Nine of the alloy channels weren't compared, SiGe among them. The channel's gap, which the barrier for electrons subtracts, is unchecked, as are the density, the permittivity and the bonds.", "properties": {}}, "known_limit": "Where our DFT code holds a lanthanide's 4f shell in the core, it uses pslibrary's PAW files with an added f projector. That projector was set by agreement with VASP, so a repeat in VASP isn't wholly independent.", "caveats": ["The learned potential treated Er as Y. DFT has Er with its 4f shell in the core, so the edges leave out any 4f levels.", "By our own rule, a cell is partly crystallised if its cations' strongest Bragg peak is over half a perfect crystal's. Glassy ones have 0.15 to 0.4 of it, and some lie between.", "The hybrid's gaps of these glasses can miss those of real films by about 2 eV either way. Silica's is 9.9 eV against a measured 8.9 (Afanas'ev and Stesmans, 2000)."], "quench_ps": 14.4, "partly_crystallised": false, "density_g_cm3": 8.034, "optical_permittivity_zz": 3.783, "gap_ev": {"r2scan": 3.324, "hse06": 4.408, "dielectric_dependent_pbe0": 5.277, "dielectric_dependent_pbe0_with_vibrations": 5.094}, "cations": {"Er": {"anions_around": 6.219, "median_bond_angstrom": 2.258}, "Zn": {"anions_around": 3.929, "median_bond_angstrom": 1.953}}, "largest_force_left_ev_angstrom": 0.037, "structure_from_learned_potential": {"lattice_angstrom": [[11.591, 0.0, 0.0], [0.0, 11.591, 0.0], [0.0, 0.0, 11.591]], "sites_fractional": [["O", 0.7103, 0.5706, 0.6567], ["O", 0.4333, 0.2189, 0.2093], ["Er", 0.5037, 0.0937, 0.0496], ["O", 0.2076, 0.8355, 0.2131], ["O", 0.4688, 0.7278, 0.3545], ["Zn", 0.8356, 0.0429, 0.5888], ["O", 0.0402, 0.9807, 0.0278], ["Zn", 0.221, 0.1596, 0.871], ["O", 0.526, 0.9747, 0.8885], ["Er", 0.5488, 0.5828, 0.0225], ["O", 0.0564, 0.7638, 0.709], ["Er", 0.7557, 0.086, 0.2929], ["O", 0.7232, 0.6432, 0.3616], ["Zn", 0.7153, 0.2712, 0.0242], ["O", 0.4236, 0.9725, 0.3629], ["Zn", 0.0255, 0.3876, 0.6127], ["O", 0.9393, 0.6312, 0.2939], ["Zn", 0.8714, 0.7461, 0.6764], ["Er", 0.769, 0.4419, 0.7843], ["O", 0.9416, 0.5284, 0.8474], ["O", 0.2559, 0.7765, 0.4517], ["O", 0.1444, 0.6212, 0.1528], ["Zn", 0.4578, 0.8278, 0.9691], ["Er", 0.3707, 0.6017, 0.7635], ["Er", 0.5482, 0.4789, 0.5708], ["Er", 0.4176, 0.7938, 0.539], ["O", 0.6463, 0.0082, 0.1552], ["O", 0.4509, 0.4725, 0.398], ["Zn", 0.0023, 0.0387, 0.1763], ["O", 0.1998, 0.6125, 0.8608], ["Er", 0.027, 0.7662, 0.1944], ["Er", 0.054, 0.9493, 0.6463], ["Zn", 0.4248, 0.1367, 0.3551], ["Er", 0.9429, 0.1055, 0.9036], ["Er", 0.8259, 0.5187, 0.4715], ["O", 0.391, 0.6195, 0.1231], ["O", 0.4149, 0.4763, 0.9149], ["O", 0.4891, 0.6448, 0.6218], ["O", 0.7716, 0.774, 0.8075], ["Er", 0.7861, 0.5943, 0.1739], ["O", 0.6222, 0.3453, 0.6996], ["O", 0.3843, 0.9945, 0.5864], ["Er", 0.2673, 0.1492, 0.604], ["Er", 0.8423, 0.8046, 0.4064], ["O", 0.5688, 0.2469, 0.9579], ["O", 0.6822, 0.0906, 0.6465], ["O", 0.6813, 0.9244, 0.3885], ["Er", 0.5672, 0.0114, 0.5162], ["Er", 0.2462, 0.2386, 0.1678], ["O", 0.3592, 0.1747, 0.773], ["Er", 0.5445, 0.8667, 0.2471], ["O", 0.2867, 0.8581, 0.9206], ["O", 0.9367, 0.3843, 0.3793], ["Er", 0.995, 0.3885, 0.9728], ["O", 0.9314, 0.1702, 0.2392], ["O", 0.187, 0.0253, 0.755], ["O", 0.1375, 0.2848, 0.5594], ["O", 0.8659, 0.3777, 0.626], ["Er", 0.3729, 0.9567, 0.7708], ["Er", 0.4695, 0.3193, 0.8122], ["O", 0.3859, 0.4325, 0.6616], ["Zn", 0.1871, 0.7815, 0.8156], ["O", 0.1229, 0.5225, 0.6169], ["O", 0.1891, 0.5569, 0.3841], ["Zn", 0.5626, 0.5957, 0.3251], ["O", 0.6465, 0.7439, 0.1191], ["Er", 0.2572, 0.5406, 0.0237], ["Er", 0.2331, 0.9548, 0.0699], ["O", 0.0821, 0.2376, 0.9019], ["Zn", 0.0671, 0.5877, 0.7586], ["O", 0.6138, 0.4974, 0.1926], ["O", 0.1646, 0.0792, 0.2379], ["O", 0.9093, 0.4429, 0.1339], ["Er", 0.2748, 0.4078, 0.478], ["O", 0.3046, 0.125, 0.0177], ["Er", 0.7282, 0.2557, 0.5542], ["Er", 0.0675, 0.4762, 0.255], ["O", 0.8783, 0.9184, 0.228], ["Er", 0.2102, 0.9407, 0.3717], ["O", 0.3669, 0.2363, 0.4707], ["Er", 0.0401, 0.2059, 0.4037], ["O", 0.3142, 0.7801, 0.6993], ["O", 0.9132, 0.6668, 0.5375], ["O", 0.0385, 0.8312, 0.3882], ["O", 0.782, 0.0133, 0.9402], ["Er", 0.5653, 0.3408, 0.2952], ["O", 0.5085, 0.7023, 0.8719], ["O", 0.1729, 0.3235, 0.3216], ["Er", 0.2981, 0.6756, 0.2778], ["O", 0.8698, 0.8859, 0.5761], ["O", 0.4263, 0.9176, 0.1057], ["O", 0.8875, 0.7225, 0.0609], ["O", 0.8591, 0.1453, 0.4637], ["Zn", 0.8364, 0.656, 0.9152], ["O", 0.1268, 0.0528, 0.502], ["O", 0.7204, 0.5351, 0.9507], ["Er", 0.6873, 0.9578, 0.7875], ["O", 0.5745, 0.868, 0.6527], ["O", 0.7111, 0.2586, 0.1917], ["Er", 0.1012, 0.6792, 0.5027], ["O", 0.1597, 0.3903, 0.0856], ["O", 0.6759, 0.4004, 0.4464], ["O", 0.6111, 0.1687, 0.4074], ["Zn", 0.8574, 0.3234, 0.2393], ["O", 0.9265, 0.0542, 0.7302], ["Zn", 0.6208, 0.7081, 0.7222], ["Er", 0.7746, 0.8821, 0.0701], ["O", 0.8442, 0.2839, 0.9244]]}, "structure_after_r2scan": {"lattice_angstrom": [[11.414, 0.143, -0.068], [0.143, 11.577, -0.071], [-0.068, -0.071, 11.358]], "sites_fractional": [["O", 0.7098, 0.5648, 0.6538], ["O", 0.4308, 0.2256, 0.2069], ["Er", 0.5018, 0.0937, 0.0506], ["O", 0.2096, 0.8341, 0.2137], ["O", 0.469, 0.7317, 0.3541], ["Zn", 0.8349, 0.044, 0.5861], ["O", 0.0444, 0.98, 0.024], ["Zn", 0.2209, 0.1557, 0.8705], ["O", 0.5287, 0.9736, 0.8893], ["Er", 0.5488, 0.5804, 0.0231], ["O", 0.0579, 0.7656, 0.7065], ["Er", 0.7565, 0.0857, 0.2928], ["O", 0.7247, 0.6419, 0.3619], ["Zn", 0.7137, 0.2659, 0.0212], ["O", 0.4236, 0.9765, 0.3594], ["Zn", 0.0235, 0.3901, 0.6167], ["O", 0.9406, 0.6375, 0.291], ["Zn", 0.8756, 0.7519, 0.6783], ["Er", 0.767, 0.4385, 0.7851], ["O", 0.9433, 0.5237, 0.8449], ["O", 0.2558, 0.7755, 0.4537], ["O", 0.1455, 0.6204, 0.1541], ["Zn", 0.4647, 0.8279, 0.9714], ["Er", 0.3719, 0.6043, 0.7655], ["Er", 0.5429, 0.4761, 0.5699], ["Er", 0.4197, 0.793, 0.5403], ["O", 0.6456, 0.0069, 0.1555], ["O", 0.447, 0.4731, 0.396], ["Zn", 0.0039, 0.0378, 0.1758], ["O", 0.2029, 0.6178, 0.8643], ["Er", 0.0281, 0.7678, 0.1937], ["Er", 0.0563, 0.9483, 0.6392], ["Zn", 0.4269, 0.1424, 0.3548], ["Er", 0.9448, 0.1039, 0.9032], ["Er", 0.8199, 0.5179, 0.4796], ["O", 0.3916, 0.6135, 0.1269], ["O", 0.4176, 0.477, 0.9144], ["O", 0.489, 0.6428, 0.6212], ["O", 0.77, 0.7763, 0.8078], ["Er", 0.7875, 0.5968, 0.173], ["O", 0.6191, 0.3458, 0.7008], ["O", 0.3797, 0.99, 0.5824], ["Er", 0.2652, 0.1476, 0.6038], ["Er", 0.844, 0.8007, 0.4043], ["O", 0.5638, 0.2423, 0.9557], ["O", 0.6789, 0.0909, 0.6467], ["O", 0.6823, 0.9248, 0.3887], ["Er", 0.5642, 0.0112, 0.5143], ["Er", 0.2427, 0.2379, 0.1669], ["O", 0.3605, 0.173, 0.7718], ["Er", 0.5463, 0.8674, 0.2484], ["O", 0.2909, 0.8634, 0.9205], ["O", 0.9369, 0.3898, 0.3821], ["Er", 0.9923, 0.3869, 0.9726], ["O", 0.9313, 0.1712, 0.2385], ["O", 0.1878, 0.0242, 0.7515], ["O", 0.1373, 0.2851, 0.5611], ["O", 0.8624, 0.3724, 0.628], ["Er", 0.3735, 0.955, 0.77], ["Er", 0.4661, 0.3192, 0.8098], ["O", 0.3824, 0.4358, 0.6618], ["Zn", 0.1872, 0.786, 0.8182], ["O", 0.1253, 0.5214, 0.6153], ["O", 0.1888, 0.5573, 0.3853], ["Zn", 0.5618, 0.5957, 0.3241], ["O", 0.6455, 0.7446, 0.1175], ["Er", 0.2578, 0.5374, 0.0251], ["Er", 0.236, 0.9556, 0.0737], ["O", 0.0806, 0.2348, 0.9079], ["Zn", 0.0696, 0.5889, 0.7603], ["O", 0.6185, 0.4953, 0.1911], ["O", 0.1687, 0.0786, 0.2384], ["O", 0.9089, 0.4436, 0.1347], ["Er", 0.27, 0.4073, 0.4827], ["O", 0.3055, 0.1219, 0.0198], ["Er", 0.7239, 0.2542, 0.5544], ["Er", 0.0671, 0.4786, 0.2552], ["O", 0.8776, 0.919, 0.2257], ["Er", 0.216, 0.9407, 0.3731], ["O", 0.3672, 0.2375, 0.4787], ["Er", 0.039, 0.2089, 0.4041], ["O", 0.3154, 0.7805, 0.6994], ["O", 0.9127, 0.6655, 0.5373], ["O", 0.0389, 0.8308, 0.39], ["O", 0.7848, 0.0144, 0.9399], ["Er", 0.5648, 0.3434, 0.2919], ["O", 0.5098, 0.6984, 0.8729], ["O", 0.1704, 0.3237, 0.3224], ["Er", 0.2972, 0.6731, 0.2814], ["O", 0.871, 0.8865, 0.5736], ["O", 0.428, 0.9206, 0.1085], ["O", 0.8878, 0.7236, 0.0611], ["O", 0.8584, 0.1489, 0.4622], ["Zn", 0.8366, 0.6543, 0.9141], ["O", 0.1253, 0.0545, 0.4989], ["O", 0.723, 0.5348, 0.9521], ["Er", 0.6874, 0.96, 0.7863], ["O", 0.5738, 0.8696, 0.6519], ["O", 0.709, 0.2545, 0.1922], ["Er", 0.1016, 0.6801, 0.5035], ["O", 0.1591, 0.3919, 0.0857], ["O", 0.6736, 0.3983, 0.4457], ["O", 0.6094, 0.1682, 0.4066], ["Zn", 0.8544, 0.3257, 0.2405], ["O", 0.9319, 0.0532, 0.728], ["Zn", 0.6222, 0.7073, 0.7222], ["Er", 0.7723, 0.8826, 0.0681], ["O", 0.843, 0.2835, 0.9202]]}, "run_times": ["r²SCAN and HSE06 on the channel's crystal in our DFT code (8 atoms): 26 s on 16 vCPUs (Intel Xeon).", "melt, quench and vibrations of the glass with PET-MAD, 6 runs (108 atoms): 1,760 to 2,204 s each on 4 vCPUs (AMD EPYC).", "r²SCAN relaxation of the glass in our DFT code, 6 runs (108 atoms): 135 to 1,040 s each on 16 vCPUs (AMD EPYC, Intel Xeon).", "levels of the glass in our DFT code, once with HSE06 and twice with dielectric-dependent PBE0, 6 runs (108 atoms): 291 to 541 s each on 16 vCPUs (AMD EPYC, Intel Xeon).", "melt and quench of the insulator on the channel with PET-MAD, 10 runs (224 atoms): 713 to 1,513 s each on 16 vCPUs (AMD EPYC, Intel Xeon).", "r²SCAN relaxation of the stack in our DFT code, 10 runs (224 atoms): 163 to 412 s each on 16 vCPUs (AMD EPYC, Intel Xeon)."]}